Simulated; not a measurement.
{"formula": "IrF4", "space_group": "P2_1/c", "property": "effective masses", "method": {"name": "r²SCAN+rVV10 without spin–orbit coupling or phonons, as the bare bands' conductivity masses, averaged over each edge's carriers at 300 K", "program": "The DFT code and BoltzTraP2 26.3.1"}, "notes": ["The layers lie in the bc plane.", "A carrier's mass is the harmonic mean over directions.", "The distance to the next band is the least at one k-point, among the states within 0.1 eV of the edge.", "Spin–orbit coupling on its heavy atoms can change the masses markedly.", "The moments are held in their order, which a real crystal may have lost at 300 K. Another order, even of nearly the same energy, can halve or double a heavy mass.", "Values are capped at 50 mₑ. A heavier mass is only rough, and the interpolation's noise can make it far too light.", "The remaining notes are on the crystal's structure and ground state.", "Without a U, the gap in r²SCAN+rVV10 of a compound with moments on an open d shell can be several times too narrow.", "The magnetic orders were compared without spin–orbit coupling, which is strong on Ir, and can change which is lowest.", "r²SCAN+rVV10 can choose the wrong magnetic order, or give one to a crystal that really has none."], "caution": "Some of these results are doubtful; see the notes after them.", "structure": {"cell": {"a": 5.265, "b": 4.879, "c": 5.326, "beta": 118.68}, "sites": [["Ir", "2a", 0, 0, 0], ["F", "4e", 0.1338, 0.1695, 0.3856], ["F", "4e", 0.3559, 0.6712, 0.5975]], "relaxed_in": "r²SCAN+rVV10", "starting_structure": "a calculated one from the Open Quantum Materials Database"}, "values": {"electron_mass_mₑ": 19, "electron_masses_by_direction_mₑ": {"along c": 12, "along b": 14, "normal to the bc plane": "over 50"}, "electron_mass_within_layers_mₑ": 13, "electron_density_of_states_mass_mₑ": 27, "effective_density_of_conduction_states_at_300_K_per_cm3": 3.6e+21, "distance_to_the_next_conduction_band_of_its_spin_eV": 0.0, "hole_mass_mₑ": 13, "hole_masses_by_direction_mₑ": {"along b": 7.9, "along c": 10, "normal to the bc plane": "over 50"}, "hole_mass_within_layers_mₑ": 8.9, "hole_density_of_states_mass_mₑ": 20, "effective_density_of_valence_states_at_300_K_per_cm3": 2.3e+21, "distance_to_the_next_valence_band_of_its_spin_eV": 0.0}, "ground_state": {"method": "r²SCAN+rVV10", "program": "dft", "energy_above_hull_meV_per_atom": 32, "magnetic_order": "antiferromagnetic"}, "notes_on_the_results": {"notes": ["Electrons: 11.8 mₑ along c, 14.4 along b and 1500 normal to the bc plane, with a harmonic mean of 19.3. Within the layers the mass runs from 11.8 mₑ along c to 14.4 along b, with a harmonic mean of 13.0. Their density-of-states mass, with all bands and valleys, is 27.4 mₑ. Two bands of one spin meet at the edge, to within 5 meV.", "Holes: 7.87 mₑ along b, 10.2 along c and 250 normal to the bc plane, with a harmonic mean of 13.1. Within the layers the mass runs from 7.87 mₑ along b to 10.2 along c, with a harmonic mean of 8.89. Their density-of-states mass, with all bands and valleys, is 20.4 mₑ. At the edge's own wavevector, the next band of its spin lies 0.13 eV lower. Among the states within 0.1 eV of the edge, that vertical distance falls to zero.", "The gap of these bands, 0.52 eV, is well under HSE06's, 2.05, so their edges may be other states than the real ones, or have other shapes.", "The magnetic cell is twice as large as the crystal's primitive cell. That folds the bands, so the next band can be the same one, brought from another wavevector.", "The remaining notes are on the crystal's structure and ground state.", "Another structure of this formula, one from the Materials Project in space group Fdd2, lies 32 meV per atom below the crystal."], "on_the_method": {"known_error": "We have no test on magnets or on bands as narrow as its electrons' and holes', whose masses depend strongly on the functional, and whose real carriers often hop as small polarons."}}, "run_times": {"this_property": ["r²SCAN+rVV10 single point with band energies, 6 runs (20 atoms, 168 k-points, spin-polarised): from 11 s (bands at 67 k-points) to 80 s (bands at 298 k-points) on 16 vCPUs, summing to 4.2 min.", "BoltzTraP2, band interpolation and Boltzmann transport (20 atoms, 12 bands, 522 irreducible k-points): 8 s on 4 vCPUs (AMD EPYC).", "Together these used 68 vCPU-minutes."]}}